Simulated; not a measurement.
{"formula": "Sn3W(PO4)6", "space_group": "R3", "property": "electric field gradients and quadrupole couplings", "method": {"name": "r²SCAN", "program": "dft", "known_error": "In our tests on 74 crystals, 83 quadrupole couplings of various elements lay typically 10% from the measured ones, and within 25% four times in five, though small ones can be far off."}, "notes": ["The gradients are for atoms at rest. Vzz is the tensor's principal value of largest size. A coupling is the size of eQVzz/h, for the isotope's tabulated quadrupole moment Q (Stone, IAEA, INDC(NDS)-0833, 2021). A site's number counts its element's sites in the structure's order.", "Spin–orbit coupling is left out, which can move the gradients at and beside Sn and W. In our tests it moved some heavy elements' by next to nothing, and Bi's in Bi₂Se₃ by over half.", "We haven't compared a gradient at W with measurement, so the known error doesn't cover it.", "The remaining notes are on the crystal's structure and ground state.", "In a wide-gap oxide of Ti, V, Nb, Ta, Mo or W, the gap in r²SCAN is typically 0 to 15% below the measured edge of absorption, by our tests.", "With spin–orbit coupling a gap in r²SCAN is usually too narrow, so it needn't be nearer the real one than the gap without."], "caution": "The crystal's structure or ground state is in some doubt; see the notes after the results.", "values": {"sites": {"Sn1": {"Vzz_1e21_V_per_m2": 0.6, "asymmetry": 0.0}, "Sn2": {"Vzz_1e21_V_per_m2": 0.36, "asymmetry": 0.0}, "Sn3": {"Vzz_1e21_V_per_m2": 1.05, "asymmetry": 0.0}, "W": {"Vzz_1e21_V_per_m2": -2.04, "asymmetry": 0.0}, "P1": {"Vzz_1e21_V_per_m2": 3.86, "asymmetry": 0.17}, "P2": {"Vzz_1e21_V_per_m2": 3.67, "asymmetry": 0.18}, "O1": {"Vzz_1e21_V_per_m2": 9.72, "asymmetry": 0.08, "Vzz_axis": "towards a neighbouring P", "isotope": "17O", "quadrupole_coupling_size_MHz": 6.02, "highest_NQR_line_MHz": 1.8}, "O2": {"Vzz_1e21_V_per_m2": 11.9, "asymmetry": 0.16, "Vzz_axis": "towards a neighbouring P", "isotope": "17O", "quadrupole_coupling_size_MHz": 7.34, "highest_NQR_line_MHz": 2.19}, "O3": {"Vzz_1e21_V_per_m2": 11.1, "asymmetry": 0.19, "Vzz_axis": "at 12° to its shortest bond (to P)", "isotope": "17O", "quadrupole_coupling_size_MHz": 6.89, "highest_NQR_line_MHz": 2.05}, "O4": {"Vzz_1e21_V_per_m2": 11.9, "asymmetry": 0.36, "Vzz_axis": "at 17° to its shortest bond (to P)", "isotope": "17O", "quadrupole_coupling_size_MHz": 7.35, "highest_NQR_line_MHz": 2.15}, "O5": {"Vzz_1e21_V_per_m2": 11.4, "asymmetry": 0.34, "Vzz_axis": "at 14° to its shortest bond (to P)", "isotope": "17O", "quadrupole_coupling_size_MHz": 7.07, "highest_NQR_line_MHz": 2.08}, "O6": {"Vzz_1e21_V_per_m2": 12.1, "asymmetry": 0.12, "Vzz_axis": "towards a neighbouring P", "isotope": "17O", "quadrupole_coupling_size_MHz": 7.52, "highest_NQR_line_MHz": 2.25}, "O7": {"Vzz_1e21_V_per_m2": 11.7, "asymmetry": 0.4, "Vzz_axis": "at 13° to its shortest bond (to P)", "isotope": "17O", "quadrupole_coupling_size_MHz": 7.22, "highest_NQR_line_MHz": 2.1}, "O8": {"Vzz_1e21_V_per_m2": 10.3, "asymmetry": 0.13, "Vzz_axis": "towards a neighbouring P", "isotope": "17O", "quadrupole_coupling_size_MHz": 6.4, "highest_NQR_line_MHz": 1.91}}}, "structure": {"cell": {"a": 8.501, "c": 22.453}, "sites": [["Sn", "3a", 0, 0, 0], ["Sn", "3a", 0, 0, 0.2137], ["Sn", "3a", 0, 0, 0.5053], ["W", "3a", 0, 0, 0.7154], ["P", "9b", -0.0002, 0.2867, 0.6071], ["P", "9b", -0.0037, 0.7163, 0.109], ["O", "9b", -0.0048, 0.8177, 0.7645], ["O", "9b", 0.0059, 0.8085, 0.0507], ["O", "9b", 0.0722, 0.2209, 0.5569], ["O", "9b", 0.0875, 0.2263, 0.2647], ["O", "9b", 0.1878, 0.7441, 0.8271], ["O", "9b", 0.1775, 0.729, 0.1206], ["O", "9b", 0.128, 0.4875, 0.6158], ["O", "9b", 0.1526, 0.4826, 0.3321]], "relaxed_in": "r²SCAN", "starting_structure": "a calculated one from the Materials Project"}, "ground_state": {"method": "r²SCAN", "program": "dft", "energy_above_hull_meV_per_atom": 5, "magnetic_order": "none"}, "notes_on_the_results": {"notes": ["By Löwdin's projections, O2's p orbital along the axis of Vzz holds 1.52 electrons, and the two across it 1.81 each on average; O4's p orbital along the axis of Vzz holds 1.51 electrons, and the two across it 1.80 each on average; O6's p orbital along the axis of Vzz holds 1.51 electrons, and the two across it 1.81 each on average. These counts move charge from anions to cations, so they compare only between sites with like neighbours, and to about 0.03 electron. In our tests such counts followed large changes of a gradient, but not always those of about 10%.", "The remaining notes are on the crystal's structure and ground state.", "The crystal's relaxation moved far from the starting structure."]}, "run_times": {"this_property": ["r²SCAN single point with electric field gradients (34 atoms, 98 k-points): 15 s on 16 vCPUs (AMD EPYC).", "r²SCAN single point (34 atoms, 98 k-points): 37 s on 16 vCPUs (Intel Xeon).", "Together these used 14 vCPU-minutes."]}}